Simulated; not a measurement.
{"formula": "Zr2CoNi3Si4", "space_group": "P-4m2", "property": "magnetocrystalline anisotropy and orbital moments", "method": {"name": "r²SCAN with spin–orbit coupling, in the projected form, by second variation, summed by tetrahedra", "program": "dft", "known_error": "On 20 ferromagnetic metals in our tests, given their measured structures and orders, it had the measured easy direction for 16 and the anisotropy constant within a factor of two for 10, but another order can reverse its sign. r²SCAN has no unique form for spins that can tilt. On 60 random magnets with small cells, in the DFT code but with smearing, older PAW data and coarser k-meshes, the spin–orbit part in its multicollinear form, which we trust less, differed from the projected form's by a median of 21%, and had the other sign for 6. In the projected form, second variation came within 10% of self-consistent runs for 56 of the 58 of those that had both."}, "notes": ["In the calculated order, spins are opposed in all of the Co–Co pairs at 3.81 Å and in none at 5.39 Å. The real crystal's pattern can be another.", "The anisotropy is for 0 K, and includes the dipolar energy. We haven't tested the orbital moments against measurements.", "The remaining notes are on the crystal's structure and ground state.", "r²SCAN puts the magnetic metals Cr, Fe and Co too low in energy beside many of their compounds, so one that has been made can seem unstable, most of all where that element is among its competing phases.", "r²SCAN can give a metal moments that are too large, or that the real one lacks, and can choose the wrong order."], "values": {"anisotropy_constant_MJ_per_m3": -0.043, "anisotropy_energy_meV_per_magnetic_atom": -0.036, "easy_plane_at_right_angles_to": "c", "direction_is_clear_of_the_k_point_error": true, "orbital_moments_μB": {"spins along c": {"Co": 0.044}, "spins along a": {"Co": 0.037}}}, "structure": {"cell": {"a": 3.812, "c": 9.282}, "sites": [["Zr", "2g", 0, 0.5, 0.2499], ["Co", "1a", 0, 0, 0], ["Ni", "1b", 0.5, 0.5, 0], ["Ni", "2g", 0, 0.5, 0.6269], ["Si", "1c", 0.5, 0.5, 0.5], ["Si", "1d", 0, 0, 0.5], ["Si", "2g", 0, 0.5, 0.8666]], "relaxed_in": "r²SCAN", "starting_structure": "a calculated one from the Alexandria database"}, "ground_state": {"method": "r²SCAN", "program": "dft", "energy_above_hull_meV_per_atom": 6, "magnetic_order": "antiferromagnetic"}, "notes_on_the_results": {"notes": ["Spin–orbit coupling is added to the collinear state by second variation. In r²SCAN the spin moments within atomic spheres are Co ±1.07 μB.", "The spins lie in the plane at right angles to c. Along c they cost 0.0359 meV per magnetic atom more, so K = −0.043 MJ/m³, to within about 0.003 from the k-points and how they are summed.", "In meV per magnetic atom, the energy along a less that along c is made of −0.0369 from spin–orbit coupling in second variation with smearing, −0.0003 from removing the smearing and +0.0013 from the dipolar fields between the atoms (without a sample's shape). Half the change in each element's spin–orbit energy is Zr −0.0105, Co −0.0378, Ni +0.0126, Si +0.0002. That splits what two elements cause together equally between them, and would add up to the first part if second order were exact.", "Orbital moments are means over a site's atoms, projected on orthogonalised (Löwdin) atomic orbitals, in second variation, and positive where parallel to the atom's spin.", "The dipolar part is summed over the spin density of the run without spin–orbit coupling. It leaves out each atom's field on itself, taking an atom to be all the points that lie nearest to it. With touching spheres as the atoms, it would be +0.0007 meV per magnetic atom, in place of +0.0013.", "In its projected form, r²SCAN sees the spin density only along the direction that is being tested, so a tilt of the spins away from that direction has no exchange field.", "The finest k-mesh has 1,176 points. The directions' energies are summed on it by tetrahedra, which have no smearing but converge more slowly with the k-mesh. The density, the spin and orbital moments and the elements' shares have a Gaussian smearing of 0.1 eV. The PAW data and the cutoff, of 561 eV, are the defaults of the DFT code."]}, "run_times": {"this_property": ["r²SCAN single point (20 atoms, 147 k-points, spin-polarised): 89 s on 4 vCPUs (Intel Xeon).", "NumPy and SciPy, dipolar sum over the spin density: 24 s on 4 vCPUs (Intel Xeon).", "r²SCAN single point with force-theorem magnetic anisotropy, continued from the converged state (20 atoms, 147 k-points, 1,176-point k-mesh for the non-self-consistent bands, spin-polarised): 19 min on 4 vCPUs (Intel Xeon).", "Together these used 83 vCPU-minutes."]}}